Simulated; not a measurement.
{"formula": "NiCrO4", "space_group": "Cmcm", "property": "band gap and magnetic moments under pressure", "method": {"name": "r²SCAN+U (U = 2.4 eV on Ni and 1 eV on Cr), from cells of slightly less and more volume with the shape and atoms relaxed, at 0 K", "program": "dft", "known_error": "In our tests of r²SCAN on nine mostly stiff crystals without moments, the gap's dE/d ln V was on average 1.0 eV from the measured one and its dE/dP 7 meV per GPa, though a soft crystal's error per GPa can be many times that, and those tests say nothing of a magnet's slopes."}, "notes": ["The remaining notes are on the crystal's structure and ground state.", "In our tests on oxides of divalent Mn or Ni, the gap in r²SCAN with a U was mostly too narrow, by up to 1.8 eV.", "r²SCAN+U can choose the wrong magnetic order, or give one to a crystal that really has none."], "values": {"gap_slope_with_pressure_meV_per_GPa": -23.2, "gap_slope_with_log_volume_eV": 1.83, "least_direct_gap_slope_with_log_volume_eV": 1.88, "log_moment_slope_with_log_volume": 0.04, "hydrostatic_bulk_modulus_GPa": 79.0}, "structure": {"cell": {"a": 5.466, "b": 8.211, "c": 6.175}, "sites": [["Ni", "4a", 0, 0, 0], ["Cr", "4c", 0, 0.3576, 0.25], ["O", "8f", 0, 0.2438, 0.0381], ["O", "8g", 0.2541, 0.4745, 0.25]], "relaxed_in": "r²SCAN+U (U = 2.4 eV on Ni and 1 eV on Cr)", "starting_structure": "a measured one from the Crystallography Open Database"}, "ground_state": {"method": "r²SCAN+U", "program": "dft", "energy_above_hull_meV_per_atom": 0, "band_gap_eV": 2.2, "magnetic_order": "antiferromagnetic"}, "notes_on_the_results": {"notes": ["With 2% less and more volume (steps of 0.02 in ln V), and the shape and atoms relaxed, in the same magnetic order, the pressure changes by +1.64 and −1.52 GPa, which is a bulk modulus of 79.0 GPa. Each 1% of volume changes a by 0.08%, b by 0.42% and c by 0.50%.", "The r²SCAN+U gap changes by −37 meV when squeezed and by +36 meV when stretched, so dE/d ln V is 1.83 eV and dE/dP is −23.2 meV per GPa.", "The least direct gap changes by −38 meV when squeezed and by +37 meV when stretched, so its dE/d ln V is 1.88 eV and its dE/dP is −23.8 meV per GPa.", "The integral of the spin density's size, which is 0.33 μB per atom, changes by −0.08% when squeezed and by +0.06% when stretched, so d ln m/d ln V is 0.04."]}, "run_times": {"this_property": ["r²SCAN+U relaxation in a fixed cell, 6 runs (24 atoms, 144 k-points, spin-polarised): from 24 s (1 step) to 56 s (5 steps) on 16 vCPUs (AMD EPYC), summing to 3.8 min.", "r²SCAN+U single point with band energies, 3 runs (24 atoms, 144 k-points, bands at 49 k-points, spin-polarised): 22 to 25 s each on 16 vCPUs (AMD EPYC), summing to 71 s.", "Together these used 79 vCPU-minutes."]}}